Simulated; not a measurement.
{"series": "on α-cristobalite SiO₂(101) with 4.9 single silanols per nm²: a precursor of Si binds at O–H and loses H as H₂", "what_changes": "the rest of the precursor", "about": "These values are gathered from the members' own records, and the series may have further members that aren't given here. A pair of members is compared in the methods that have both. The methods disagree on it if two put it in opposite orders, each by more than any stated margin, and it's otherwise too close to tell if one is within that margin. Signs are counted likewise. A percentage is null where the mean size is within the margin. Agreement between methods doesn't show that they're right.", "quantities": [{"quantity": "the barrier from the lowest earlier minimum on the surface to the saddle, in eV", "methods_and_checks": ["Plane-wave PAW DFT on slabs in VASP 6.6.1, with no zero-point terms. A learned potential proposed the structures, r²SCAN+rVV10 converged them, and any other method is a single point on those. This sort of step missed our check against measurements. Against 4 measured apparent activation energies, of silanes with silica's OH and of water with Al–CH₃, with zero-point terms added, r²SCAN+rVV10 was off by 0.27 eV on average (31% of their mean size), and too low in 2. On the same structures the error was 0.26 eV (30%) in HSE06-D3(BJ), 0.28 eV (33%) in rev-vdW-DF2, 0.48 eV (56%) in RPBE. Of 5 differences over 0.3 eV between those cases, r²SCAN+rVV10 had the right sign in 3, and was off by 0.45 eV (55%) on average. One reference was measured in supercritical CO₂, and one is our slope through two measured rates. No barrier of a metal precursor, or on a nitride, was checked. As a rough test of energies, one molecule's ligand exchanges in r²SCAN+rVV10 released this share of a whole cycle's measured heat, which includes the film's condensation: 72% for Al₂O₃. These checks, and any counts of repeated searches, are from calculations in our DFT code, another code. On our DFT code's structures for 81 cases, VASP's barriers and energies differed from that code's by a mean 0.016 eV in r²SCAN+rVV10 (1.4% of their mean size), by 0.009 eV or less in HSE06-D3(BJ) and RPBE (under 1%), and by 0.031 eV in rev-vdW-DF2 (3%). In the 38 quickest of 64 cases that were repeated whole, r²SCAN+rVV10's values differed by a median 0.013 eV (1%). But three of those searches ended with another path or site, and had values up to fourfold, or 1.5 eV, apart. RPBE has no dispersion term, so can put a state that dispersion binds, as it does a large adsorbed molecule, far too high. The methods' agreement is therefore also counted without it. A value “on a cluster” is a hybrid's on the slab, corrected to the named method on a cluster that is cut from it, and so isn't independent of that hybrid's."], "members": [{"member": "SiHCl₃", "r²SCAN+rVV10": 1.45, "CCSD(T) on a cluster": 1.67, "HSE06-D3(BJ)": 1.53, "rev-vdW-DF2": 1.45, "RPBE": 1.52, "ωB97M-V on a cluster": 1.6}, {"member": "SiHMe₃", "r²SCAN+rVV10": 1.6, "CCSD(T) on a cluster": 1.8, "HSE06-D3(BJ)": 1.72, "rev-vdW-DF2": 1.53, "RPBE": 1.77, "ωB97M-V on a cluster": 1.73}, {"member": "SiH₂(NEt₂)₂", "r²SCAN+rVV10": 1.4, "HSE06-D3(BJ)": 1.47, "rev-vdW-DF2": 1.4, "RPBE": 1.47, "ωB97M-V on a cluster": 1.54}, {"member": "SiH₂(NHtBu)₂", "r²SCAN+rVV10": 1.51, "HSE06-D3(BJ)": 1.55, "rev-vdW-DF2": 1.47, "RPBE": 1.57, "ωB97M-V on a cluster": 1.61}, {"member": "SiH₂I₂", "r²SCAN+rVV10": 1.44, "CCSD(T) on a cluster": 1.71, "HSE06-D3(BJ)": 1.54, "rev-vdW-DF2": 1.42, "RPBE": 1.42, "ωB97M-V on a cluster": 1.64}, {"member": "SiH₂Me₂", "r²SCAN+rVV10": 1.58, "CCSD(T) on a cluster": 1.79, "HSE06-D3(BJ)": 1.68, "rev-vdW-DF2": 1.52, "RPBE": 1.7, "ωB97M-V on a cluster": 1.72}, {"member": "SiH₃(NSi₂H₆)", "note": "Its own record lists a doubt.", "r²SCAN+rVV10": 1.46, "CCSD(T) on a cluster": 1.62, "HSE06-D3(BJ)": 1.46, "rev-vdW-DF2": 1.48, "RPBE": 1.68, "ωB97M-V on a cluster": 1.55}, {"member": "SiH₃(NiPr₂)", "r²SCAN+rVV10": 1.56, "CCSD(T) on a cluster": 1.77, "HSE06-D3(BJ)": 1.63, "rev-vdW-DF2": 1.52, "RPBE": 1.62, "ωB97M-V on a cluster": 1.74}, {"member": "SiH₃(NsBu₂)", "r²SCAN+rVV10": 1.58, "HSE06-D3(BJ)": 1.66, "rev-vdW-DF2": 1.56, "RPBE": 1.61, "ωB97M-V on a cluster": 1.76}, {"member": "SiH₃Me", "r²SCAN+rVV10": 1.61, "CCSD(T) on a cluster": 1.81, "HSE06-D3(BJ)": 1.66, "rev-vdW-DF2": 1.59, "RPBE": 1.66, "ωB97M-V on a cluster": 1.75}, {"member": "Si₂H₆", "r²SCAN+rVV10": 1.66, "CCSD(T) on a cluster": 1.85, "HSE06-D3(BJ)": 1.69, "rev-vdW-DF2": 1.62, "RPBE": 1.63, "ωB97M-V on a cluster": 1.78}], "agreement": {"margin": 0.03, "all methods but CCSD(T) on a cluster and RPBE and ωB97M-V on a cluster": {"on_each_member's_sign": {"agree": 11, "disagree": 0}, "on_each_pair's_order": {"agree": 33, "disagree": 2, "too_close_to_tell": 20}}, "all methods": {"on_each_member's_sign": {"agree": 11, "disagree": 0}, "on_each_pair's_order": {"agree": 27, "disagree": 13, "too_close_to_tell": 15}}, "HSE06-D3(BJ) against r²SCAN+rVV10": {"on_each_member's_sign": {"agree": 11, "disagree": 0}, "on_each_pair's_order": {"agree": 36, "disagree": 0, "too_close_to_tell": 19}, "mean_difference": 0.0673, "mean_absolute_difference_as_percent_of_the_mean_size": 4.4, "mean_absolute_difference_in_changes_between_members_as_percent_of_their_mean_size": 41.2}, "rev-vdW-DF2 against r²SCAN+rVV10": {"on_each_member's_sign": {"agree": 11, "disagree": 0}, "on_each_pair's_order": {"agree": 39, "disagree": 0, "too_close_to_tell": 16}, "mean_difference": -0.0264, "mean_absolute_difference_as_percent_of_the_mean_size": 2.0, "mean_absolute_difference_in_changes_between_members_as_percent_of_their_mean_size": 31.8}, "RPBE against r²SCAN+rVV10": {"on_each_member's_sign": {"agree": 11, "disagree": 0}, "on_each_pair's_order": {"agree": 32, "disagree": 7, "too_close_to_tell": 16}, "mean_difference": 0.0727, "mean_absolute_difference_as_percent_of_the_mean_size": 5.3, "mean_absolute_difference_in_changes_between_members_as_percent_of_their_mean_size": 85.0}, "ωB97M-V on a cluster against r²SCAN+rVV10": {"on_each_member's_sign": {"agree": 11, "disagree": 0}, "on_each_pair's_order": {"agree": 37, "disagree": 0, "too_close_to_tell": 18}, "mean_difference": 0.143, "mean_absolute_difference_as_percent_of_the_mean_size": 9.3, "mean_absolute_difference_in_changes_between_members_as_percent_of_their_mean_size": 39.8}, "CCSD(T) on a cluster against r²SCAN+rVV10": {"on_each_member's_sign": {"agree": 8, "disagree": 0}, "on_each_pair's_order": {"agree": 20, "disagree": 0, "too_close_to_tell": 8}, "mean_difference": 0.208, "mean_absolute_difference_as_percent_of_the_mean_size": 13.4, "mean_absolute_difference_in_changes_between_members_as_percent_of_their_mean_size": 34.5}}}, {"quantity": "the largest rise on the whole way from the reactants to the products, any desorption included, in eV", "methods_and_checks": ["Plane-wave PAW DFT on slabs in VASP 6.6.1, with no zero-point terms. A learned potential proposed the structures, r²SCAN+rVV10 converged them, and any other method is a single point on those. This sort of step missed our check against measurements. Against 4 measured apparent activation energies, of silanes with silica's OH and of water with Al–CH₃, with zero-point terms added, r²SCAN+rVV10 was off by 0.27 eV on average (31% of their mean size), and too low in 2. On the same structures the error was 0.26 eV (30%) in HSE06-D3(BJ), 0.28 eV (33%) in rev-vdW-DF2, 0.48 eV (56%) in RPBE. Of 5 differences over 0.3 eV between those cases, r²SCAN+rVV10 had the right sign in 3, and was off by 0.45 eV (55%) on average. One reference was measured in supercritical CO₂, and one is our slope through two measured rates. No barrier of a metal precursor, or on a nitride, was checked. As a rough test of energies, one molecule's ligand exchanges in r²SCAN+rVV10 released this share of a whole cycle's measured heat, which includes the film's condensation: 72% for Al₂O₃. These checks, and any counts of repeated searches, are from calculations in our DFT code, another code. On our DFT code's structures for 81 cases, VASP's barriers and energies differed from that code's by a mean 0.016 eV in r²SCAN+rVV10 (1.4% of their mean size), by 0.009 eV or less in HSE06-D3(BJ) and RPBE (under 1%), and by 0.031 eV in rev-vdW-DF2 (3%). In the 38 quickest of 64 cases that were repeated whole, r²SCAN+rVV10's values differed by a median 0.013 eV (1%). But three of those searches ended with another path or site, and had values up to fourfold, or 1.5 eV, apart. RPBE has no dispersion term, so can put a state that dispersion binds, as it does a large adsorbed molecule, far too high. The methods' agreement is therefore also counted without it. A value “on a cluster” is a hybrid's on the slab, corrected to the named method on a cluster that is cut from it, and so isn't independent of that hybrid's."], "members": [{"member": "SiHCl₃", "r²SCAN+rVV10": 1.45, "CCSD(T) on a cluster": 1.67, "HSE06-D3(BJ)": 1.53, "rev-vdW-DF2": 1.45, "RPBE": 1.72, "ωB97M-V on a cluster": 1.6}, {"member": "SiHMe₃", "r²SCAN+rVV10": 1.6, "CCSD(T) on a cluster": 1.8, "HSE06-D3(BJ)": 1.72, "rev-vdW-DF2": 1.53, "RPBE": 1.93, "ωB97M-V on a cluster": 1.73}, {"member": "SiH₂(NEt₂)₂", "r²SCAN+rVV10": 1.4, "HSE06-D3(BJ)": 1.47, "rev-vdW-DF2": 1.4, "RPBE": 1.68, "ωB97M-V on a cluster": 1.54}, {"member": "SiH₂(NHtBu)₂", "r²SCAN+rVV10": 1.51, "HSE06-D3(BJ)": 1.55, "rev-vdW-DF2": 1.47, "RPBE": 1.68, "ωB97M-V on a cluster": 1.61}, {"member": "SiH₂I₂", "r²SCAN+rVV10": 1.44, "CCSD(T) on a cluster": 1.71, "HSE06-D3(BJ)": 1.54, "rev-vdW-DF2": 1.42, "RPBE": 1.69, "ωB97M-V on a cluster": 1.64}, {"member": "SiH₂Me₂", "r²SCAN+rVV10": 1.58, "CCSD(T) on a cluster": 1.79, "HSE06-D3(BJ)": 1.68, "rev-vdW-DF2": 1.52, "RPBE": 1.89, "ωB97M-V on a cluster": 1.72}, {"member": "SiH₃(NSi₂H₆)", "note": "Its own record lists a doubt.", "r²SCAN+rVV10": 1.46, "CCSD(T) on a cluster": 1.62, "HSE06-D3(BJ)": 1.46, "rev-vdW-DF2": 1.48, "RPBE": 1.88, "ωB97M-V on a cluster": 1.55}, {"member": "SiH₃(NiPr₂)", "r²SCAN+rVV10": 1.56, "CCSD(T) on a cluster": 1.77, "HSE06-D3(BJ)": 1.63, "rev-vdW-DF2": 1.52, "RPBE": 1.86, "ωB97M-V on a cluster": 1.74}, {"member": "SiH₃(NsBu₂)", "r²SCAN+rVV10": 1.58, "HSE06-D3(BJ)": 1.66, "rev-vdW-DF2": 1.56, "RPBE": 1.84, "ωB97M-V on a cluster": 1.76}, {"member": "SiH₃Me", "r²SCAN+rVV10": 1.61, "CCSD(T) on a cluster": 1.81, "HSE06-D3(BJ)": 1.66, "rev-vdW-DF2": 1.59, "RPBE": 1.78, "ωB97M-V on a cluster": 1.75}, {"member": "Si₂H₆", "r²SCAN+rVV10": 1.66, "CCSD(T) on a cluster": 1.85, "HSE06-D3(BJ)": 1.69, "rev-vdW-DF2": 1.62, "RPBE": 1.89, "ωB97M-V on a cluster": 1.78}], "agreement": {"margin": 0.03, "all methods but CCSD(T) on a cluster and RPBE and ωB97M-V on a cluster": {"on_each_member's_sign": {"agree": 11, "disagree": 0}, "on_each_pair's_order": {"agree": 33, "disagree": 2, "too_close_to_tell": 20}}, "all methods": {"on_each_member's_sign": {"agree": 11, "disagree": 0}, "on_each_pair's_order": {"agree": 26, "disagree": 11, "too_close_to_tell": 18}}, "HSE06-D3(BJ) against r²SCAN+rVV10": {"on_each_member's_sign": {"agree": 11, "disagree": 0}, "on_each_pair's_order": {"agree": 36, "disagree": 0, "too_close_to_tell": 19}, "mean_difference": 0.0673, "mean_absolute_difference_as_percent_of_the_mean_size": 4.4, "mean_absolute_difference_in_changes_between_members_as_percent_of_their_mean_size": 41.2}, "rev-vdW-DF2 against r²SCAN+rVV10": {"on_each_member's_sign": {"agree": 11, "disagree": 0}, "on_each_pair's_order": {"agree": 39, "disagree": 0, "too_close_to_tell": 16}, "mean_difference": -0.0264, "mean_absolute_difference_as_percent_of_the_mean_size": 2.0, "mean_absolute_difference_in_changes_between_members_as_percent_of_their_mean_size": 31.8}, "RPBE against r²SCAN+rVV10": {"on_each_member's_sign": {"agree": 11, "disagree": 0}, "on_each_pair's_order": {"agree": 30, "disagree": 6, "too_close_to_tell": 19}, "mean_difference": 0.272, "mean_absolute_difference_as_percent_of_the_mean_size": 17.7, "mean_absolute_difference_in_changes_between_members_as_percent_of_their_mean_size": 82.1}, "ωB97M-V on a cluster against r²SCAN+rVV10": {"on_each_member's_sign": {"agree": 11, "disagree": 0}, "on_each_pair's_order": {"agree": 37, "disagree": 0, "too_close_to_tell": 18}, "mean_difference": 0.143, "mean_absolute_difference_as_percent_of_the_mean_size": 9.3, "mean_absolute_difference_in_changes_between_members_as_percent_of_their_mean_size": 39.8}, "CCSD(T) on a cluster against r²SCAN+rVV10": {"on_each_member's_sign": {"agree": 8, "disagree": 0}, "on_each_pair's_order": {"agree": 20, "disagree": 0, "too_close_to_tell": 8}, "mean_difference": 0.208, "mean_absolute_difference_as_percent_of_the_mean_size": 13.4, "mean_absolute_difference_in_changes_between_members_as_percent_of_their_mean_size": 34.5}}}, {"quantity": "the saddle's energy from the gas, in eV", "methods_and_checks": ["Plane-wave PAW DFT on slabs in VASP 6.6.1, with no zero-point terms. A learned potential proposed the structures, r²SCAN+rVV10 converged them, and any other method is a single point on those. This sort of step missed our check against measurements. Against 4 measured apparent activation energies, of silanes with silica's OH and of water with Al–CH₃, with zero-point terms added, r²SCAN+rVV10 was off by 0.27 eV on average (31% of their mean size), and too low in 2. On the same structures the error was 0.26 eV (30%) in HSE06-D3(BJ), 0.28 eV (33%) in rev-vdW-DF2, 0.48 eV (56%) in RPBE. Of 5 differences over 0.3 eV between those cases, r²SCAN+rVV10 had the right sign in 3, and was off by 0.45 eV (55%) on average. One reference was measured in supercritical CO₂, and one is our slope through two measured rates. No barrier of a metal precursor, or on a nitride, was checked. As a rough test of energies, one molecule's ligand exchanges in r²SCAN+rVV10 released this share of a whole cycle's measured heat, which includes the film's condensation: 72% for Al₂O₃. These checks, and any counts of repeated searches, are from calculations in our DFT code, another code. On our DFT code's structures for 81 cases, VASP's barriers and energies differed from that code's by a mean 0.016 eV in r²SCAN+rVV10 (1.4% of their mean size), by 0.009 eV or less in HSE06-D3(BJ) and RPBE (under 1%), and by 0.031 eV in rev-vdW-DF2 (3%). In the 38 quickest of 64 cases that were repeated whole, r²SCAN+rVV10's values differed by a median 0.013 eV (1%). But three of those searches ended with another path or site, and had values up to fourfold, or 1.5 eV, apart. RPBE has no dispersion term, so can put a state that dispersion binds, as it does a large adsorbed molecule, far too high. The methods' agreement is therefore also counted without it. A value “on a cluster” is a hybrid's on the slab, corrected to the named method on a cluster that is cut from it, and so isn't independent of that hybrid's."], "members": [{"member": "SiHCl₃", "r²SCAN+rVV10": 1.02, "CCSD(T) on a cluster": 1.16, "HSE06-D3(BJ)": 0.99, "rev-vdW-DF2": 1.04, "RPBE": 1.72, "ωB97M-V on a cluster": 1.09}, {"member": "SiHMe₃", "r²SCAN+rVV10": 1.17, "CCSD(T) on a cluster": 1.37, "HSE06-D3(BJ)": 1.22, "rev-vdW-DF2": 1.13, "RPBE": 1.93, "ωB97M-V on a cluster": 1.28}, {"member": "SiH₂(NEt₂)₂", "r²SCAN+rVV10": 0.38, "HSE06-D3(BJ)": 0.4, "rev-vdW-DF2": 0.44, "RPBE": 1.68, "ωB97M-V on a cluster": 0.46}, {"member": "SiH₂(NHtBu)₂", "r²SCAN+rVV10": 0.28, "HSE06-D3(BJ)": 0.31, "rev-vdW-DF2": 0.32, "RPBE": 1.68, "ωB97M-V on a cluster": 0.4}, {"member": "SiH₂I₂", "r²SCAN+rVV10": 0.91, "CCSD(T) on a cluster": 1.0, "HSE06-D3(BJ)": 0.81, "rev-vdW-DF2": 0.92, "RPBE": 1.69, "ωB97M-V on a cluster": 0.93}, {"member": "SiH₂Me₂", "r²SCAN+rVV10": 1.18, "CCSD(T) on a cluster": 1.39, "HSE06-D3(BJ)": 1.23, "rev-vdW-DF2": 1.15, "RPBE": 1.89, "ωB97M-V on a cluster": 1.31}, {"member": "SiH₃(NSi₂H₆)", "note": "Its own record lists a doubt.", "r²SCAN+rVV10": 0.94, "CCSD(T) on a cluster": 0.98, "HSE06-D3(BJ)": 0.8, "rev-vdW-DF2": 0.95, "RPBE": 1.88, "ωB97M-V on a cluster": 0.91}, {"member": "SiH₃(NiPr₂)", "r²SCAN+rVV10": 0.69, "CCSD(T) on a cluster": 0.89, "HSE06-D3(BJ)": 0.76, "rev-vdW-DF2": 0.72, "RPBE": 1.86, "ωB97M-V on a cluster": 0.86}, {"member": "SiH₃(NsBu₂)", "r²SCAN+rVV10": 0.7, "HSE06-D3(BJ)": 0.76, "rev-vdW-DF2": 0.73, "RPBE": 1.84, "ωB97M-V on a cluster": 0.86}, {"member": "SiH₃Me", "r²SCAN+rVV10": 1.29, "CCSD(T) on a cluster": 1.46, "HSE06-D3(BJ)": 1.29, "rev-vdW-DF2": 1.29, "RPBE": 1.78, "ωB97M-V on a cluster": 1.39}, {"member": "Si₂H₆", "r²SCAN+rVV10": 1.3, "CCSD(T) on a cluster": 1.44, "HSE06-D3(BJ)": 1.26, "rev-vdW-DF2": 1.29, "RPBE": 1.89, "ωB97M-V on a cluster": 1.36}], "agreement": {"margin": 0.03, "all methods but CCSD(T) on a cluster and RPBE and ωB97M-V on a cluster": {"on_each_member's_sign": {"agree": 11, "disagree": 0}, "on_each_pair's_order": {"agree": 50, "disagree": 0, "too_close_to_tell": 5}}, "all methods": {"on_each_member's_sign": {"agree": 11, "disagree": 0}, "on_each_pair's_order": {"agree": 30, "disagree": 11, "too_close_to_tell": 14}}, "HSE06-D3(BJ) against r²SCAN+rVV10": {"on_each_member's_sign": {"agree": 11, "disagree": 0}, "on_each_pair's_order": {"agree": 50, "disagree": 0, "too_close_to_tell": 5}, "mean_difference": -0.00273, "mean_absolute_difference_as_percent_of_the_mean_size": 6.0, "mean_absolute_difference_in_changes_between_members_as_percent_of_their_mean_size": 19.1}, "rev-vdW-DF2 against r²SCAN+rVV10": {"on_each_member's_sign": {"agree": 11, "disagree": 0}, "on_each_pair's_order": {"agree": 51, "disagree": 0, "too_close_to_tell": 4}, "mean_difference": 0.0109, "mean_absolute_difference_as_percent_of_the_mean_size": 2.8, "mean_absolute_difference_in_changes_between_members_as_percent_of_their_mean_size": 8.6}, "RPBE against r²SCAN+rVV10": {"on_each_member's_sign": {"agree": 11, "disagree": 0}, "on_each_pair's_order": {"agree": 30, "disagree": 11, "too_close_to_tell": 14}, "mean_difference": 0.907, "mean_absolute_difference_as_percent_of_the_mean_size": 101.2, "mean_absolute_difference_in_changes_between_members_as_percent_of_their_mean_size": 87.4}, "ωB97M-V on a cluster against r²SCAN+rVV10": {"on_each_member's_sign": {"agree": 11, "disagree": 0}, "on_each_pair's_order": {"agree": 51, "disagree": 0, "too_close_to_tell": 4}, "mean_difference": 0.09, "mean_absolute_difference_as_percent_of_the_mean_size": 10.6, "mean_absolute_difference_in_changes_between_members_as_percent_of_their_mean_size": 16.9}, "CCSD(T) on a cluster against r²SCAN+rVV10": {"on_each_member's_sign": {"agree": 8, "disagree": 0}, "on_each_pair's_order": {"agree": 25, "disagree": 0, "too_close_to_tell": 3}, "mean_difference": 0.149, "mean_absolute_difference_as_percent_of_the_mean_size": 14.0, "mean_absolute_difference_in_changes_between_members_as_percent_of_their_mean_size": 27.7}}}, {"quantity": "the adsorption energy, in eV", "methods_and_checks": ["Plane-wave PAW DFT on slabs in VASP 6.6.1, with no zero-point terms. A learned potential proposed the structures, r²SCAN+rVV10 converged them, and any other method is a single point on those. This sort of step missed our check against measurements. Against 4 measured apparent activation energies, of silanes with silica's OH and of water with Al–CH₃, with zero-point terms added, r²SCAN+rVV10 was off by 0.27 eV on average (31% of their mean size), and too low in 2. On the same structures the error was 0.26 eV (30%) in HSE06-D3(BJ), 0.28 eV (33%) in rev-vdW-DF2, 0.48 eV (56%) in RPBE. Of 5 differences over 0.3 eV between those cases, r²SCAN+rVV10 had the right sign in 3, and was off by 0.45 eV (55%) on average. One reference was measured in supercritical CO₂, and one is our slope through two measured rates. No barrier of a metal precursor, or on a nitride, was checked. As a rough test of energies, one molecule's ligand exchanges in r²SCAN+rVV10 released this share of a whole cycle's measured heat, which includes the film's condensation: 72% for Al₂O₃. These checks, and any counts of repeated searches, are from calculations in our DFT code, another code. On our DFT code's structures for 81 cases, VASP's barriers and energies differed from that code's by a mean 0.016 eV in r²SCAN+rVV10 (1.4% of their mean size), by 0.009 eV or less in HSE06-D3(BJ) and RPBE (under 1%), and by 0.031 eV in rev-vdW-DF2 (3%). In the 38 quickest of 64 cases that were repeated whole, r²SCAN+rVV10's values differed by a median 0.013 eV (1%). But three of those searches ended with another path or site, and had values up to fourfold, or 1.5 eV, apart. RPBE has no dispersion term, so can put a state that dispersion binds, as it does a large adsorbed molecule, far too high. The methods' agreement is therefore also counted without it. A value “on a cluster” is a hybrid's on the slab, corrected to the named method on a cluster that is cut from it, and so isn't independent of that hybrid's."], "members": [{"member": "SiHCl₃", "r²SCAN+rVV10": -0.43, "CCSD(T) on a cluster": -0.5, "HSE06-D3(BJ)": -0.54, "rev-vdW-DF2": -0.4, "RPBE": 0.2, "ωB97M-V on a cluster": -0.51}, {"member": "SiHMe₃", "r²SCAN+rVV10": -0.43, "CCSD(T) on a cluster": -0.44, "HSE06-D3(BJ)": -0.49, "rev-vdW-DF2": -0.4, "RPBE": 0.16, "ωB97M-V on a cluster": -0.45}, {"member": "SiH₂(NEt₂)₂", "r²SCAN+rVV10": -1.01, "HSE06-D3(BJ)": -1.07, "rev-vdW-DF2": -0.96, "RPBE": 0.21, "ωB97M-V on a cluster": -1.08}, {"member": "SiH₂(NHtBu)₂", "r²SCAN+rVV10": -1.23, "HSE06-D3(BJ)": -1.24, "rev-vdW-DF2": -1.16, "RPBE": 0.12, "ωB97M-V on a cluster": -1.21}, {"member": "SiH₂I₂", "r²SCAN+rVV10": -0.53, "CCSD(T) on a cluster": -0.71, "HSE06-D3(BJ)": -0.72, "rev-vdW-DF2": -0.5, "RPBE": 0.27, "ωB97M-V on a cluster": -0.71}, {"member": "SiH₂Me₂", "r²SCAN+rVV10": -0.4, "CCSD(T) on a cluster": -0.4, "HSE06-D3(BJ)": -0.46, "rev-vdW-DF2": -0.37, "RPBE": 0.19, "ωB97M-V on a cluster": -0.42}, {"member": "SiH₃(NSi₂H₆)", "note": "Its own record lists a doubt.", "r²SCAN+rVV10": -0.53, "CCSD(T) on a cluster": -0.64, "HSE06-D3(BJ)": -0.65, "rev-vdW-DF2": -0.52, "RPBE": 0.19, "ωB97M-V on a cluster": -0.65}, {"member": "SiH₃(NiPr₂)", "r²SCAN+rVV10": -0.87, "CCSD(T) on a cluster": -0.88, "HSE06-D3(BJ)": -0.87, "rev-vdW-DF2": -0.8, "RPBE": 0.24, "ωB97M-V on a cluster": -0.88}, {"member": "SiH₃(NsBu₂)", "r²SCAN+rVV10": -0.88, "HSE06-D3(BJ)": -0.91, "rev-vdW-DF2": -0.83, "RPBE": 0.23, "ωB97M-V on a cluster": -0.9}, {"member": "SiH₃Me", "r²SCAN+rVV10": -0.32, "CCSD(T) on a cluster": -0.35, "HSE06-D3(BJ)": -0.37, "rev-vdW-DF2": -0.3, "RPBE": 0.11, "ωB97M-V on a cluster": -0.36}, {"member": "Si₂H₆", "r²SCAN+rVV10": -0.35, "CCSD(T) on a cluster": -0.41, "HSE06-D3(BJ)": -0.43, "rev-vdW-DF2": -0.33, "RPBE": 0.25, "ωB97M-V on a cluster": -0.41}], "agreement": {"margin": 0.03, "all methods but CCSD(T) on a cluster and RPBE and ωB97M-V on a cluster": {"on_each_member's_sign": {"agree": 11, "disagree": 0}, "on_each_pair's_order": {"agree": 48, "disagree": 0, "too_close_to_tell": 7}}, "all methods": {"on_each_member's_sign": {"agree": 0, "disagree": 11}, "on_each_pair's_order": {"agree": 14, "disagree": 22, "too_close_to_tell": 19}}, "HSE06-D3(BJ) against r²SCAN+rVV10": {"on_each_member's_sign": {"agree": 11, "disagree": 0}, "on_each_pair's_order": {"agree": 48, "disagree": 0, "too_close_to_tell": 7}, "mean_difference": -0.07, "mean_absolute_difference_as_percent_of_the_mean_size": 11.0, "mean_absolute_difference_in_changes_between_members_as_percent_of_their_mean_size": 17.6}, "rev-vdW-DF2 against r²SCAN+rVV10": {"on_each_member's_sign": {"agree": 11, "disagree": 0}, "on_each_pair's_order": {"agree": 49, "disagree": 0, "too_close_to_tell": 6}, "mean_difference": 0.0373, "mean_absolute_difference_as_percent_of_the_mean_size": 5.9, "mean_absolute_difference_in_changes_between_members_as_percent_of_their_mean_size": 6.6}, "RPBE against r²SCAN+rVV10": {"on_each_member's_sign": {"agree": 0, "disagree": 11}, "on_each_pair's_order": {"agree": 16, "disagree": 19, "too_close_to_tell": 20}, "mean_difference": 0.832, "mean_absolute_difference_as_percent_of_the_mean_size": 131.1, "mean_absolute_difference_in_changes_between_members_as_percent_of_their_mean_size": 102.7}, "ωB97M-V on a cluster against r²SCAN+rVV10": {"on_each_member's_sign": {"agree": 11, "disagree": 0}, "on_each_pair's_order": {"agree": 48, "disagree": 0, "too_close_to_tell": 7}, "mean_difference": -0.0545, "mean_absolute_difference_as_percent_of_the_mean_size": 9.2, "mean_absolute_difference_in_changes_between_members_as_percent_of_their_mean_size": 18.3}, "CCSD(T) on a cluster against r²SCAN+rVV10": {"on_each_member's_sign": {"agree": 8, "disagree": 0}, "on_each_pair's_order": {"agree": 21, "disagree": 0, "too_close_to_tell": 7}, "mean_difference": -0.0587, "mean_absolute_difference_as_percent_of_the_mean_size": 12.2, "mean_absolute_difference_in_changes_between_members_as_percent_of_their_mean_size": 38.3}}}, {"quantity": "the reaction energy, in eV", "methods_and_checks": ["Plane-wave PAW DFT on slabs in VASP 6.6.1, with no zero-point terms. A learned potential proposed the structures, r²SCAN+rVV10 converged them, and any other method is a single point on those. This sort of step missed our check against measurements. Against 4 measured apparent activation energies, of silanes with silica's OH and of water with Al–CH₃, with zero-point terms added, r²SCAN+rVV10 was off by 0.27 eV on average (31% of their mean size), and too low in 2. On the same structures the error was 0.26 eV (30%) in HSE06-D3(BJ), 0.28 eV (33%) in rev-vdW-DF2, 0.48 eV (56%) in RPBE. Of 5 differences over 0.3 eV between those cases, r²SCAN+rVV10 had the right sign in 3, and was off by 0.45 eV (55%) on average. One reference was measured in supercritical CO₂, and one is our slope through two measured rates. No barrier of a metal precursor, or on a nitride, was checked. As a rough test of energies, one molecule's ligand exchanges in r²SCAN+rVV10 released this share of a whole cycle's measured heat, which includes the film's condensation: 72% for Al₂O₃. These checks, and any counts of repeated searches, are from calculations in our DFT code, another code. On our DFT code's structures for 81 cases, VASP's barriers and energies differed from that code's by a mean 0.016 eV in r²SCAN+rVV10 (1.4% of their mean size), by 0.009 eV or less in HSE06-D3(BJ) and RPBE (under 1%), and by 0.031 eV in rev-vdW-DF2 (3%). In the 38 quickest of 64 cases that were repeated whole, r²SCAN+rVV10's values differed by a median 0.013 eV (1%). But three of those searches ended with another path or site, and had values up to fourfold, or 1.5 eV, apart. RPBE has no dispersion term, so can put a state that dispersion binds, as it does a large adsorbed molecule, far too high. The methods' agreement is therefore also counted without it. A value “on a cluster” is a hybrid's on the slab, corrected to the named method on a cluster that is cut from it, and so isn't independent of that hybrid's."], "members": [{"member": "SiHCl₃", "r²SCAN+rVV10": -1.27, "CCSD(T) on a cluster": -1.37, "HSE06-D3(BJ)": -1.25, "rev-vdW-DF2": -1.17, "RPBE": -0.69, "ωB97M-V on a cluster": -1.33}, {"member": "SiHMe₃", "r²SCAN+rVV10": -1.37, "CCSD(T) on a cluster": -1.44, "HSE06-D3(BJ)": -1.34, "rev-vdW-DF2": -1.3, "RPBE": -0.66, "ωB97M-V on a cluster": -1.42}, {"member": "SiH₂(NEt₂)₂", "note": "In RPBE another of its products lies lower.", "r²SCAN+rVV10": -1.96, "HSE06-D3(BJ)": -1.9, "rev-vdW-DF2": -1.83, "RPBE": -0.41}, {"member": "SiH₂(NHtBu)₂", "r²SCAN+rVV10": -2.1, "HSE06-D3(BJ)": -2.07, "rev-vdW-DF2": -1.99, "RPBE": -0.86, "ωB97M-V on a cluster": -2.14}, {"member": "SiH₂I₂", "r²SCAN+rVV10": -1.25, "CCSD(T) on a cluster": -1.4, "HSE06-D3(BJ)": -1.31, "rev-vdW-DF2": -1.2, "RPBE": -0.65, "ωB97M-V on a cluster": -1.37}, {"member": "SiH₂Me₂", "r²SCAN+rVV10": -1.23, "CCSD(T) on a cluster": -1.31, "HSE06-D3(BJ)": -1.2, "rev-vdW-DF2": -1.16, "RPBE": -0.61, "ωB97M-V on a cluster": -1.29}, {"member": "SiH₃(NSi₂H₆)", "note": "Its own record lists a doubt.", "r²SCAN+rVV10": -1.43, "CCSD(T) on a cluster": -1.6, "HSE06-D3(BJ)": -1.5, "rev-vdW-DF2": -1.39, "RPBE": -0.66, "ωB97M-V on a cluster": -1.56}, {"member": "SiH₃(NiPr₂)", "r²SCAN+rVV10": -1.62, "HSE06-D3(BJ)": -1.6, "rev-vdW-DF2": -1.52, "RPBE": -0.62}, {"member": "SiH₃(NsBu₂)", "r²SCAN+rVV10": -1.64, "HSE06-D3(BJ)": -1.64, "rev-vdW-DF2": -1.56, "RPBE": -0.72}, {"member": "SiH₃Me", "r²SCAN+rVV10": -1.09, "HSE06-D3(BJ)": -1.07, "rev-vdW-DF2": -1.06, "RPBE": -0.67}, {"member": "Si₂H₆", "r²SCAN+rVV10": -0.93, "CCSD(T) on a cluster": -1.04, "HSE06-D3(BJ)": -0.93, "rev-vdW-DF2": -0.91, "RPBE": -0.41, "ωB97M-V on a cluster": -1.0}], "agreement": {"margin": 0.03, "all methods but CCSD(T) on a cluster and RPBE and ωB97M-V on a cluster": {"on_each_member's_sign": {"agree": 11, "disagree": 0}, "on_each_pair's_order": {"agree": 50, "disagree": 0, "too_close_to_tell": 5}}, "all methods": {"on_each_member's_sign": {"agree": 11, "disagree": 0}, "on_each_pair's_order": {"agree": 25, "disagree": 14, "too_close_to_tell": 16}}, "HSE06-D3(BJ) against r²SCAN+rVV10": {"on_each_member's_sign": {"agree": 11, "disagree": 0}, "on_each_pair's_order": {"agree": 51, "disagree": 0, "too_close_to_tell": 4}, "mean_difference": 0.00727, "mean_absolute_difference_as_percent_of_the_mean_size": 2.1, "mean_absolute_difference_in_changes_between_members_as_percent_of_their_mean_size": 10.1}, "rev-vdW-DF2 against r²SCAN+rVV10": {"on_each_member's_sign": {"agree": 11, "disagree": 0}, "on_each_pair's_order": {"agree": 51, "disagree": 0, "too_close_to_tell": 4}, "mean_difference": 0.0727, "mean_absolute_difference_as_percent_of_the_mean_size": 5.0, "mean_absolute_difference_in_changes_between_members_as_percent_of_their_mean_size": 10.1}, "RPBE against r²SCAN+rVV10": {"on_each_member's_sign": {"agree": 11, "disagree": 0}, "on_each_pair's_order": {"agree": 26, "disagree": 13, "too_close_to_tell": 16}, "mean_difference": 0.812, "mean_absolute_difference_as_percent_of_the_mean_size": 56.2, "mean_absolute_difference_in_changes_between_members_as_percent_of_their_mean_size": 92.3}, "ωB97M-V on a cluster against r²SCAN+rVV10": {"on_each_member's_sign": {"agree": 7, "disagree": 0}, "on_each_pair's_order": {"agree": 19, "disagree": 0, "too_close_to_tell": 2}, "mean_difference": -0.0757, "mean_absolute_difference_as_percent_of_the_mean_size": 5.5, "mean_absolute_difference_in_changes_between_members_as_percent_of_their_mean_size": 10.4}, "CCSD(T) on a cluster against r²SCAN+rVV10": {"on_each_member's_sign": {"agree": 6, "disagree": 0}, "on_each_pair's_order": {"agree": 13, "disagree": 0, "too_close_to_tell": 2}, "mean_difference": -0.113, "mean_absolute_difference_as_percent_of_the_mean_size": 9.1, "mean_absolute_difference_in_changes_between_members_as_percent_of_their_mean_size": 24.5}}}]}